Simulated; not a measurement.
{"formula": "CuO", "space_group": "Cccm", "property": "relaxed structure and ground state", "method": {"name": "MS2", "program": "VASP 6.6.1", "in_general": "The crystal is relaxed with density functional theory in VASP, a plane-wave PAW code, using MS2, a meta-GGA functional, with spin. DFT starts from a learned potential's guess (PET-MAD or PET-OMat) where that lies near the starting structure, and from the starting structure too where the guess goes far. A few collinear magnetic orders are tried wherever a moment survives, and the relaxation keeps the starting symmetry unless such an order lowers it. All this is at 0 K, for perfectly ordered crystals, without zero-point energy, spin–orbit coupling, a Hubbard U or long-range dispersion forces. VASP gives the energies, forces and stresses, and our own optimiser moves the atoms and the cell, with the stress corrected for the finite cutoff. In our tests, runs on one structure settled in states up to 0.17 eV per atom apart, and volumes were up to 8% too small."}, "structure": {"cell": {"a": 4.08, "b": 4.12, "c": 5.147}, "sites": [["Cu", "4e", 0.25, 0.25, 0], ["O", "4a", 0, 0, 0.25]], "relaxed_in": "MS2", "starting_structure": "a measured one from the Crystallography Open Database", "before_relaxation": {"space_group": "C2/c", "cell": {"a": 4.684, "b": 3.423, "c": 5.129, "beta": 99.54}, "sites": [["Cu", "4c", 0.25, 0.25, 0], ["O", "4e", 0, 0.0816, 0.25]]}}, "values": {"volume_Å3_per_atom": 10.82, "density_g_per_cm3": 6.11, "formation_energy_eV_per_atom": -0.672, "band_gap_eV": 0.81, "least_direct_gap_eV": 1.21, "magnetic_order": "antiferromagnetic", "net_spin_moment_μB_per_formula_unit": 0.0, "largest_atomic_spin_moment_μB": 0.63}, "measured": ["The calculation began from the structure of COD 7212242 (Volanti et al., CrystEngComm, 2010, doi:10.1039/b922978g)."], "notes_on_the_results": {"notes": ["Relaxed CuO: space group Cccm, which is within 0.1 Å of space group P4_2/mmc, 4 atoms in the primitive cell, 10.82 Å³ per atom, 6.11 g/cm³", "The crystal began in space group C2/c with 4 atoms in the primitive cell, and ended within 0.03 Å of this higher symmetry.", "Neighbours: Cu has 4 O at 1.94 Å and 4 Cu at 2.90 Å [CuO₄ square, angles 83 to 97°]. O has 4 Cu at 1.94 Å.", "DFT ends in this structure both from the starting structure and from a learned potential's guess.", "Formation energy: −0.672 eV per atom, from fcc Cu (space group Fm-3m) and O₂ molecules.", "Magnetism: antiferromagnetic, with no net moment. Spins are opposed in all of the Cu–Cu pairs at 2.90 Å and in half at 3.29 Å. The moments within atomic spheres, whose radii are about 0.4 of each atom's shortest bond and so grow with it, are Cu ±0.63 μB.", "This is the lowest state found from 15 collinear starts. On the structure relaxed from parallel spins, rougher runs with fewer k-points give the states these energies in meV per Cu, by the share of pairs that are opposed: this order (all of other Cu–Cu at 2.89 Å, all of bridged Cu–Cu at 2.89 Å, half of Cu–Cu at 3.29 Å and all at 5.16 Å), −43; none of other Cu–Cu at 2.89 Å, all of bridged Cu–Cu at 2.89 Å, half of Cu–Cu at 3.29 Å and all at 5.16 Å, −43; none of other Cu–Cu at 2.89 Å, none of bridged Cu–Cu at 2.89 Å, half of Cu–Cu at 3.29 Å and all at 5.16 Å, −35; parallel, 0. With each relaxed and with the full k-points, this state lies 44 meV per Cu below parallel spins. The list leaves out further states, from −34 up. In the list, the state at 0 is a metal.", "Band gap (MS2): 0.81 eV, indirect. The least direct gap is 1.21 eV. That is in the zone of the magnetic cell, which is twice as large as the crystal's primitive cell and folds its bands."]}, "run_times": {"this_calculation": ["VASP, MS2 single point, 17 runs (light settings): from 39 s (4 atoms, 128 k-points, spin-polarised) to 5.7 min (8 atoms, 147 k-points, spin-polarised) on 4 vCPUs, summing to 45 min.", "VASP, MS2 single point, 5 runs (spin-polarised, light settings): from 2.2 min (8 atoms, 200 k-points) to 4.5 min (16 atoms, 96 k-points) on 16 vCPUs, summing to 17 min.", "The learned potential PET-OMat, finite-difference Hessian to precondition DFT's relaxation, 8 runs: from 8 s (8 atoms) to 12 s (4 atoms) on 4 vCPUs (AMD EPYC), summing to 80 s.", "VASP, MS2 relaxation, 7 runs (spin-polarised): from 3.8 min (4 atoms, 192 k-points, 3 steps) to 12 min (4 atoms, 486 k-points, 6 steps) on 16 vCPUs (AMD EPYC), summing to 60 min.", "VASP, MS2 relaxation (4 atoms, 2,366 k-points, spin-polarised, 3 steps): 17 min on 32 vCPUs (AMD EPYC).", "VASP, MS2 single point with band energies (8 atoms, 200 k-points, bands at 406 k-points, spin-polarised): 11 min on 16 vCPUs (Intel Xeon).", "Together these used 35 vCPU-hours."]}}